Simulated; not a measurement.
{"material": "amorphous Al₂₈Si₂₇K₂₅B₂₀ oxide", "nominal_atomic_percent": {"Al": 11.74, "B": 8.39, "K": 10.48, "O": 58.07, "Si": 11.32}, "how_its_cells_were_made": "The learned potential PET-MAD-S 1.6 cooled 6 melts of about 99 atoms (starting temperature 4200 to 4400 K) at 120 K/ps, with its pressure corrected to DFT's, to 45% of their starting temperature, and then to 300 K in a few ps. VASP, in r²SCAN+rVV10 without spin, then relaxed each glass's atoms and volume at 0 K. Springs kept the hot anions from pairing. So fast a quench leaves more disorder than a real glass has, and the composition may really crystallise or unmix.", "cell": "Number 1 of 6. One cell's values scatter about the glass's.", "atoms_in_the_cell": {"Al": 12, "B": 8, "K": 10, "O": 57, "Si": 11}, "structure": {"method": "A learned potential's quench, last relaxed in r²SCAN+rVV10 by our DFT code.", "cubic_cell_side_angstrom": 11.095, "positions_angstrom": {"Al": [[7.12, 10.22, 2.22], [0.94, 5.72, 3.19], [0.23, 5.32, 10.07], [1.01, 1.06, 2.42], [2.43, 2.09, 7.59], [2.32, 4.14, 0.81], [10.43, 8.79, 7.68], [10.89, 2.3, 10.97], [5.32, 9.86, 4.97], [1.67, 10.79, 10.9], [3.61, 7.14, 8.61], [6.67, 5.64, 1.55]], "B": [[5.21, 9.27, 7.58], [4.38, 5.78, 10.83], [8.49, 5.34, 10.63], [5.72, 1.19, 3.21], [6.44, 2.88, 6.38], [6.48, 0.73, 0.01], [2.07, 4.92, 8.1], [3.63, 1.57, 1.85]], "K": [[7.69, 0.25, 7.79], [0.32, 3.02, 5.46], [4.55, 4.13, 3.07], [9.88, 7.86, 1.5], [4.8, 5.98, 5.85], [5.07, 3.57, 9.07], [4.91, 8.62, 0.24], [8.74, 5.26, 7.35], [2.46, 9.23, 3.04], [2.26, 9.85, 7.11]], "O": [[0.74, 3.81, 11.0], [10.26, 1.63, 9.49], [6.54, 10.63, 0.62], [2.93, 5.89, 7.65], [3.0, 2.2, 5.93], [6.02, 9.73, 6.59], [4.96, 8.31, 4.16], [0.32, 2.62, 2.79], [0.69, 7.47, 3.62], [9.5, 2.98, 1.04], [5.09, 5.87, 0.9], [3.28, 4.99, 10.71], [0.7, 0.98, 0.66], [1.18, 9.21, 0.38], [0.87, 5.52, 5.02], [0.8, 1.5, 7.39], [5.61, 1.05, 10.08], [8.84, 10.41, 2.45], [9.25, 0.89, 4.55], [2.53, 3.65, 8.23], [3.43, 10.86, 10.79], [9.57, 9.42, 4.76], [6.38, 6.13, 3.23], [10.95, 8.31, 9.25], [10.23, 10.57, 7.72], [7.01, 3.92, 1.7], [2.5, 8.15, 9.47], [0.77, 5.22, 8.44], [1.14, 10.95, 9.3], [3.18, 2.65, 1.16], [4.0, 10.91, 5.45], [7.35, 7.99, 4.85], [7.61, 2.45, 5.7], [5.0, 1.9, 4.22], [7.85, 4.09, 10.37], [7.49, 1.64, 0.22], [4.8, 6.52, 9.75], [0.85, 6.65, 11.01], [4.48, 8.14, 7.43], [6.85, 8.48, 2.26], [5.99, 10.77, 3.55], [5.55, 1.81, 6.67], [8.84, 8.3, 7.07], [9.05, 3.33, 3.69], [0.45, 8.05, 6.4], [2.23, 5.04, 2.3], [7.11, 1.67, 3.12], [3.53, 1.04, 8.44], [0.22, 10.89, 3.33], [9.67, 6.81, 5.1], [6.31, 4.11, 6.81], [10.53, 5.11, 2.45], [5.0, 1.37, 1.97], [7.98, 6.18, 0.48], [2.73, 0.75, 2.5], [5.05, 9.99, 8.79], [9.61, 5.54, 9.93]], "Si": [[0.22, 7.02, 5.16], [4.33, 0.18, 9.52], [7.84, 3.13, 0.6], [9.77, 10.66, 3.74], [6.36, 7.69, 3.58], [10.15, 3.58, 2.53], [11.09, 0.62, 8.49], [8.82, 8.16, 5.47], [4.34, 1.4, 5.6], [8.17, 2.07, 4.24], [1.09, 8.08, 10.27]]}}, "density": {"method": "The volume that VASP's r²SCAN+rVV10 gave after the learned potential's quench.", "known_error": "It was 4% from the measured density (root mean square) in 45 oxide glasses and dense films.", "g_per_cm3": 2.46}, "thermal_conductivity": {"method": "Calculated by the harmonic theory of Allen and Feldman, in r²SCAN+rVV10 without spin, by our plane-wave PAW DFT code. That relaxed the cell's atoms again at its volume, to 0.003 eV/Å, and found its force constants by perturbation theory, at 500 eV and Γ. They were interpolated to 4×4×4 wavevectors, with the long-ranged forces of the Born charges. A mode's diffusivity sums its couplings to the others by the heat flux, and we gave that sum's delta function a Gaussian's standard deviation of 1.4 meV, which is four spacings of the lower half of the modes. The modes have Bose–Einstein statistics, and the structure is frozen at every temperature. Anharmonicity, the long free paths of sound waves, any electrons' heat and a film's interfaces are left out.", "known_error": "It usually reads low, and it failed its check on films. For about 55 bulk oxide glasses at room temperature, it gave a median 0.8 of the measured value, and 0.65 to 1.1 for eight in ten. About a quarter of those were measured as diffusivities, which we multiplied by our own heat capacities. For 19 oxide and nitride films the median was 0.8 too, but that range was 0.5 to 1.6, and it predicted the changes between one laboratory's films no better than assuming none. In–Zn and In–Ga–Zn oxides read 0.45 to 0.75, and no oxide of Hf or Zr could be checked. Other temperatures are nearly unchecked, and the cold values can be much lower still, as Si₃N₄'s was at 100 K.", "at_300_k_w_per_m_k": 0.673, "along_x_y_and_z_at_300_k_w_per_m_k": [0.7, 0.705, 0.612], "by_temperature_w_per_m_k": {"100 K": 0.367, "150 K": 0.487, "200 K": 0.57, "250 K": 0.629, "300 K": 0.673, "400 K": 0.731, "500 K": 0.767, "600 K": 0.79}}, "dielectric_response": {"method": "Perturbation theory in r²SCAN+rVV10 by our DFT code, on a shifted 2×2×2 mesh, with the ions' part from the harmonic modes at Γ. One soft mode can dominate that part in a cell.", "known_error": "These weren't themselves checked against measurements. In 356 oxide cells both constants were a median 2% above those of a method in VASP, whose static constant erred by about 25% against measured oxides. That one was 1.6 to 1.8 times too high for five of nine films with much La or Zr, and only 0.4 to 0.6 of the four highest measured constants, those of Nb₂O₅, SrTa₂O₆, LaLuO₃ and a bismuth borate.", "electronic_dielectric_constant": 2.32, "static_dielectric_constant": 6.22, "mean_born_charges_e": {"Al": 2.6, "B": 2.16, "K": 1.19, "O": -1.64, "Si": 3.01}}, "run_times": ["r²SCAN+rVV10 relaxation, perturbation theory with a field and Allen–Feldman sums in our DFT code (98 atoms): 440 s on 16 vCPUs (AMD EPYC)."]}